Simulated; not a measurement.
{"formula": "NiRhO4", "space_group": "Cmmm", "property": "magnetic moments under pressure", "method": {"name": "r²SCAN+U (U = 2.4 eV on Ni), from cells of slightly less and more volume with the shape and atoms relaxed, at 0 K", "program": "dft", "known_error": "In our tests of r²SCAN on three strongly magnetic metals, the net moment's fall with pressure was within 12% of the measured one in two of them, but three times too small in YFe₂, and in 29 crystals whose d ln m/d ln V was 1 or more, another meta-GGA found no magnetic order in half, and typically differed by a factor of two in the rest."}, "notes": ["The remaining notes are on the crystal's structure and ground state.", "r²SCAN+U can choose the wrong magnetic order, or give one to a crystal that really has none."], "caution": "Some of these results are doubtful; see the notes after them.", "values": {"log_moment_slope_with_log_volume": 1.8, "hydrostatic_bulk_modulus_GPa": 170}, "structure": {"cell": {"a": 6.209, "b": 6.293, "c": 3.032}, "sites": [["Ni", "2a", 0, 0, 0], ["Rh", "2c", 0.5, 0, 0.5], ["O", "4h", 0.197, 0, 0.5], ["O", "4i", 0, 0.3033, 0]], "relaxed_in": "r²SCAN+U (U = 2.4 eV on Ni)", "starting_structure": "a calculated one from the Open Quantum Materials Database"}, "ground_state": {"method": "r²SCAN+U", "program": "dft", "energy_above_hull_meV_per_atom": 90, "magnetic_order": "ferrimagnetic"}, "notes_on_the_results": {"notes": ["With 2% less and more volume (steps of 0.02 in ln V), and the shape and atoms relaxed, in the same magnetic order, the pressure changes by +3.62 and −3.18 GPa, which is a bulk modulus of 170 GPa. Each 1% of volume changes a by 0.32%, b by 0.52% and c by 0.16%.", "The integral of the spin density's size, which is 0.41 μB per atom, changes by −3.76% when squeezed and by +3.46% when stretched, so d ln m/d ln V is 1.80. The net moment changes by −0.097 and +0.101 μB per formula unit.", "Its elastic constants didn't settle whether the structure is mechanically stable, and these results are for it with its symmetry kept.", "The remaining notes are on the crystal's structure and ground state.", "The crystal comes out as a metal with its U, which suits insulators: a U favours moments, and an order of charges or orbitals that would open a gap can be missed.", "The ground state leaves out spin–orbit coupling, which is strong on Rh, and can change or remove the moments, and with them the order and any gap."]}, "run_times": {"this_property": ["r²SCAN+U relaxation in a fixed cell, 6 runs (6 atoms, 1,440 k-points, spin-polarised): from 10 s (2 steps) to 25 s (3 steps) on 16 vCPUs (Intel Xeon), summing to 1.8 min."]}}